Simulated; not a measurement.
{"formula": "Fe10ZnAl5", "space_group": "I422", "property": "relaxed structure and formation energy", "method": {"name": "r²SCAN", "program": "dft", "known_error": "On magnetic metals in our tests, it missed measured formation enthalpies by 0.08 eV per atom and volumes by 2% on average. Its competing phases and elements may have used any of our builds. Put on one zero, their energies agreed within 0.13 meV per atom in nine of ten, but about one magnetic run in fifty ended in another state."}, "notes": ["A learned potential took the relaxation's first steps, and DFT finished it. No distortion of lower symmetry was looked for, except any that an order of spins or orbitals brings, so the crystal may be unstable against one.", "The hull is built from a list of measured and predicted phases of these elements, in the same method. Most of those were relaxed by a learned potential and then loosely by DFT, which in a few left the potential's cell as it was.", "In our tests the cohesive energies of 22 transition metals missed by 0.4 eV per atom on average, and a compound carries its elements' errors in proportion.", "The states at the Fermi level are averaged over about 0.1 eV.", "A label such as Fe1 counts that element's sites, in the structure's order.", "The formation energy is relative to ferromagnetic bcc Fe, hcp Zn and fcc Al.", "Our list of phases has no other structure of this formula, so none was compared.", "r²SCAN puts the magnetic metals Cr, Fe and Co too low in energy beside many of their compounds, so one that has been made can seem unstable, most of all where that element is among its competing phases. In our tests, the formation energies of CoSb, Co₂P, Zr₂Co, HfCo₂, FeGe, FeSi and Cr₃Si lay about 0.1 to 0.2 eV per atom above measured ones, but those of Pt's alloys with Cr or Fe (CrPt₃, FePt, FePt₃ and Fe₃Pt) lay about as far below.", "r²SCAN can give a metal moments that are too large, or that the real one lacks, and can choose the wrong order."], "caution": "Some of these results are doubtful; see the notes after them.", "structure": {"cell": {"a": 9.334, "c": 4.652}, "sites": [["Fe", "4c", 0, 0.5, 0], ["Fe", "16k", 0.071, 0.2384, 0.2491], ["Zn", "2a", 0, 0, 0], ["Al", "2b", 0, 0, 0.5], ["Al", "8j", 0.1724, 0.6724, 0.25]], "relaxed_in": "r²SCAN", "before_relaxation": {"source": "a calculated one from the Alexandria database", "space_group": "I422", "cell": {"a": 9.278, "c": 4.643}, "sites": [["Fe", "4c", 0, 0.5, 0], ["Fe", "16k", 0.0704, 0.2372, 0.2503], ["Zn", "2a", 0, 0, 0], ["Al", "2b", 0, 0, 0.5], ["Al", "8j", 0.173, 0.673, 0.25]]}}, "values": {"formation_energy_eV_per_atom": -0.065, "energy_above_hull_meV_per_atom": 148, "cohesive_energy_eV_per_atom": 4.2, "band_gap_eV": 0.0, "states_at_fermi_level_per_eV_per_atom": 0.33, "unenhanced_sommerfeld_coefficient_mJ_per_K2_per_mol_of_atoms": 0.77, "density_g_per_cm3": 6.22, "volume_Å3_per_atom": 12.67, "magnetic_order": "antiferromagnetic", "kind_of_order_is_decided_in_this_method": false, "net_moment_μB_per_formula_unit": 0.0, "dimensions_of_bonding": 3, "is_polar": false, "nearest_neighbours_Å": {"Fe–Fe": 2.33, "Zn–Al": 2.33, "Fe–Al": 2.42}, "neighbours": {"Fe1": "10 Fe (2 at 2.33, 4 at 2.78 and 4 at 2.79 Å) and 4 Al at 2.56 Å", "Fe2": "5 Al at 2.42 to 2.65 Å, 5 Fe at 2.52 to 2.79 Å and 1 Zn at 2.59 Å", "Zn": "2 Al at 2.33 Å (180° apart) and 8 Fe at 2.59 Å", "Al1": "2 Zn at 2.33 Å (180° apart) and 8 Fe at 2.60 Å", "Al2": "10 Fe at 2.42 to 2.65 Å"}, "shortest_distances_of_other_pairs_Å": {"Al–Al": 3.1}, "lowest_mixture_of_other_formulas": [{"formula": "Fe2Al", "space_group": "P-3m1", "share_of_atoms": 0.938, "formation_energy_eV_per_atom": -0.227, "structure_is_from": "Alexandria"}, {"formula": "Zn", "share_of_atoms": 0.062}], "energy_above_that_mixture_meV_per_atom": 148}, "notes_on_the_results": {"notes": ["The magnetic order is undecided, since the lowest states are too close to rank with confidence.", "In its magnetic order, a distortion strains the crystal by up to 0.5% and shifts atoms by up to 0.02 Å, which is averaged out in the structure that is given."]}, "run_times": {"relaxation_and_ground_state": ["The learned potential PET-OMat, first guess at the structure, which DFT may not use (16 atoms): 13 s on 4 vCPUs (Intel Xeon).", "r²SCAN single point, 2 runs (16 atoms): 18 s (45 k-points, spin-polarised) and 31 s (320 k-points, light settings) on 4 vCPUs (Intel Xeon).", "r²SCAN single point, 16 runs (spin-polarised): from 15 s (16 atoms, 320 k-points, light settings) to 98 s (32 atoms, 180 k-points, light settings) on 16 vCPUs (Intel Xeon), summing to 11 min.", "r²SCAN relaxation, 3 runs (spin-polarised): from 33 s (16 atoms, 180 k-points, 6 steps) to 2.0 min (32 atoms, 96 k-points, 6 steps) on 16 vCPUs (Intel Xeon), summing to 3.9 min.", "r²SCAN single point with band energies (32 atoms, 324 k-points, bands at 130 k-points, spin-polarised): 4.0 min on 16 vCPUs (Intel Xeon).", "Together these used 5.1 vCPU-hours."]}}